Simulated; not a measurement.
{"conductor": "Mo (bcc)", "boundary": "Σ3 (112)[1-10] symmetric tilt boundary (the coherent twin)", "disorientation_deg": 60.0, "guest": "Ti", "series": ["The resistance that guests add to the Σ3 (112)[1-10] symmetric tilt boundary of Mo (bcc)", "The resistance that Ti adds to conductors' grain boundaries"], "method": "Landauer transmission at zero bias between two semi-infinite perfect crystals, from plane-wave PAW DFT in our DFT code, in r²SCAN, PBEsol and LAK (the meta-GGA of Lebeda, Aschebrock and Kümmel), all on one structure. The junction's potential comes from a slab of 39 atoms, with about 15 Å or more of each crystal, k-points that span 38 Å or more, a Gaussian smearing of 0.1 eV and no search for lower electronic states. Each crystal's potential comes from a bulk run of its own. The plane waves fade out smoothly around 450 eV in r²SCAN, 330 eV in PBEsol and 570 eV in LAK. The conductance per area, G, is averaged over the electrons' energies at 300 K, with the atoms at rest, and is summed over 2,371 inequivalent k-points in r²SCAN, which the program refined. With G₁ and G₂ the perfect crystals' ballistic conductances, the specific resistance is 1/G − (1/G₁ + 1/G₂)/2, a formula that takes the arriving electrons' directions to be randomised. 1 fΩ m² is 10⁻¹⁵ Ω m². Those sizes and methods are of the cell with 8.22 guests per nm². The clean boundary has the same cutoffs, in its own repeat.", "structure_found_by": "The clean boundary is flat, ordered and at 0 K. 3,682 trials on interatomic potentials, ranked by the learned potential PET-MAD, proposed its forms. r²SCAN relaxed the best in a periodic bicrystal, whose boundaries are about 13 Å apart, and this is the lowest that ended soundly, or the simplest that ties with it. It was then set between two perfect crystals at r²SCAN's lattice, which were held at the offset of that bicrystal's grains, and r²SCAN relaxed the 19 Å between them again, in a slab with about 7 Å or more of each. At 1.37 guests per nm², a learned potential proposed the guest's sites, r²SCAN relaxed 3 of them, and the lowest sound one was taken. Each denser cell starts from that site in a smaller repeat, with no new search, so it needn't be the lowest form at its coverage, and whether it would form wasn't calculated. Every cell was relaxed as a bicrystal with guests at one of its two boundaries, whose grains could part and slide, and then between perfect crystals as the clean one was. The guests are an ordered array, and not a random one. The dilute guest had no moment over 0.1 μB, so no cell has spin.", "tests": "On 15 ordered grain boundaries in 11 conductors, 25 Å of each crystal in the slab changed the resistance by at most 0.5%. Relaxing a region about 10 Å thicker around each of those boundaries changed its resistance by at most 2%. As a second code, SIESTA with TBtrans repeated 200 of our smaller ordered boundaries in PBEsol, on the same structures and by the same formula. Of those, 95 had a guest, and 183 were drawn at random. It gave no result on 2 more. Our DFT code's whole resistance differed from SIESTA's by a median 1.3%, and by at most 20%. In seven null tests, in which the guest was the host's own atom in a shaken supercell, the resistance came within 1.5% of the clean boundary's, and our margin for a real change is twice that. Without the refined run, what the guests add in the main method moved by a median 0.2% of the clean boundary's resistance, and by at most 3%, in 51 cells of 19 cases. A null test at copper's coherent twin was then 3.6% off, so without that run the margin is 7% at a boundary that reflects under a tenth.", "lab_check": "We found no usable measurement of what a known amount of an impurity adds to a boundary's resistance. On elemental metals' clean boundaries this method missed its lab check, as in earlier studies, since real polycrystals resisted up to several times as much.", "the_dilute_site": {"about": "In r²SCAN, PBEsol and RPBE, on r²SCAN's structures, scaled to each method's lattice, at a fixed length and at 0 K. A negative energy favours the boundary over the guest's lowest site in the bulk. In 20 tests, twice the area moved such an energy by about 0.04 eV on average (3 to 6% of the mean size), and by 0.2 eV at most. The lab check above isn't of these energies.", "sort": "in place of Mo", "distance_from_the_boundary's_plane_A": 0.0, "segregation_energy_eV": {"r²SCAN": 0.13, "PBEsol": 0.15, "RPBE": 0.13}}, "by_coverage": [{"guests_per_nm2": 1.37, "guests'_spacing_along_their_rows_and_between_those_A": [8.9, 8.2], "doubts": ["Some of these results are doubtful; see the notes after them."], "results": {"r²SCAN": {"specific_resistance_fOhm_m2": 0.713, "conductance_per_fOhm_m2": 0.6467, "perfect_crystal's_ballistic_conductance_per_fOhm_m2": 1.2, "percent_of_channels_reflected": 46.1, "program's_estimate_of_the_k_sum's_error_in_the_conductance_percent": 0.8}, "PBEsol": {"specific_resistance_fOhm_m2": 0.692, "conductance_per_fOhm_m2": 0.6676, "perfect_crystal's_ballistic_conductance_per_fOhm_m2": 1.24, "percent_of_channels_reflected": 46.2, "program's_estimate_of_the_k_sum's_error_in_the_conductance_percent": 0.8}, "LAK": {"specific_resistance_fOhm_m2": 0.736, "conductance_per_fOhm_m2": 0.6235, "perfect_crystal's_ballistic_conductance_per_fOhm_m2": 1.15, "percent_of_channels_reflected": 45.9, "program's_estimate_of_the_k_sum's_error_in_the_conductance_percent": 0.8}}, "clean_boundary's_specific_resistance_fOhm_m2": {"r²SCAN": 0.66, "PBEsol": 0.648, "LAK": 0.676}, "added_resistance_fOhm_m2": {"r²SCAN": 0.052, "PBEsol": 0.044, "LAK": 0.06}, "added_as_percent_of_the_clean": {"r²SCAN": 8, "PBEsol": 7, "LAK": 9}, "agreement": "All 3 methods with a value have it raise the resistance, by 7% to 9%.", "in_r²SCAN": {"guest's_neighbours_within_1.25_times_its_shortest_bonds_A": {"Mo": [2.75, 2.76, 2.77, 2.77, 2.78, 2.78, 2.79, 2.79, 3.16, 3.16, 3.16, 3.16, 3.18, 3.18]}, "widening_over_the_clean_boundary_A": 0.0, "grains'_slide_from_the_start_A": 0.0, "largest_change_in_a_distance_under_3.5_A_from_the_start_A": 0.01, "guest's_Bader_charge_e": 1.21}, "notes_on_the_results": {"doubts": ["In r²SCAN and PBEsol and LAK this cell or the clean one lacks the second, refined self-consistent run, so their difference is less sure.", "In the transmission's longer slab r²SCAN leaves a force of 0.11 eV/Å on a relaxed atom."]}}, {"guests_per_nm2": 2.74, "guests'_spacing_along_their_rows_and_between_those_A": [5.2, 7.0], "doubts": ["Some of these results are doubtful; see the notes after them."], "results": {"r²SCAN": {"specific_resistance_fOhm_m2": 0.764, "conductance_per_fOhm_m2": 0.6259, "perfect_crystal's_ballistic_conductance_per_fOhm_m2": 1.2, "percent_of_channels_reflected": 47.8, "program's_estimate_of_the_k_sum's_error_in_the_conductance_percent": 0.7}, "PBEsol": {"specific_resistance_fOhm_m2": 0.736, "conductance_per_fOhm_m2": 0.6484, "perfect_crystal's_ballistic_conductance_per_fOhm_m2": 1.24, "percent_of_channels_reflected": 47.7, "program's_estimate_of_the_k_sum's_error_in_the_conductance_percent": 0.7}, "LAK": {"specific_resistance_fOhm_m2": 0.793, "conductance_per_fOhm_m2": 0.6021, "perfect_crystal's_ballistic_conductance_per_fOhm_m2": 1.15, "percent_of_channels_reflected": 47.8, "program's_estimate_of_the_k_sum's_error_in_the_conductance_percent": 0.6}}, "clean_boundary's_specific_resistance_fOhm_m2": {"r²SCAN": 0.66, "PBEsol": 0.648, "LAK": 0.676}, "added_resistance_fOhm_m2": {"r²SCAN": 0.103, "PBEsol": 0.087, "LAK": 0.117}, "added_as_percent_of_the_clean": {"r²SCAN": 16, "PBEsol": 13, "LAK": 17}, "agreement": "All 3 methods with a value have it raise the resistance, by 13% to 17%.", "in_r²SCAN": {"guest's_neighbours_within_1.25_times_its_shortest_bonds_A": {"Mo": [2.76, 2.76, 2.76, 2.77, 2.78, 2.78, 2.78, 2.79, 3.15, 3.16, 3.16, 3.16, 3.18, 3.19]}, "widening_over_the_clean_boundary_A": 0.0, "grains'_slide_from_the_start_A": 0.02, "largest_change_in_a_distance_under_3.5_A_from_the_start_A": 0.1, "guest's_Bader_charge_e": 1.2}, "notes_on_the_results": {"doubts": ["In r²SCAN and PBEsol and LAK this cell or the clean one lacks the second, refined self-consistent run, so their difference is less sure.", "In the transmission's longer slab r²SCAN leaves a force of 0.13 eV/Å on a relaxed atom."]}}, {"guests_per_nm2": 8.22, "guests'_spacing_along_their_rows_and_between_those_A": [2.7, 4.5], "doubts": ["Some of these results are doubtful; see the notes after them."], "results": {"r²SCAN": {"specific_resistance_fOhm_m2": 0.865, "conductance_per_fOhm_m2": 0.5882, "perfect_crystal's_ballistic_conductance_per_fOhm_m2": 1.2, "percent_of_channels_reflected": 50.9, "program's_estimate_of_the_k_sum's_error_in_the_conductance_percent": 0.6}, "PBEsol": {"specific_resistance_fOhm_m2": 0.83, "conductance_per_fOhm_m2": 0.611, "perfect_crystal's_ballistic_conductance_per_fOhm_m2": 1.24, "percent_of_channels_reflected": 50.7, "program's_estimate_of_the_k_sum's_error_in_the_conductance_percent": 0.6}, "LAK": {"specific_resistance_fOhm_m2": 0.909, "conductance_per_fOhm_m2": 0.5627, "perfect_crystal's_ballistic_conductance_per_fOhm_m2": 1.15, "percent_of_channels_reflected": 51.2, "program's_estimate_of_the_k_sum's_error_in_the_conductance_percent": 0.6}}, "clean_boundary's_specific_resistance_fOhm_m2": {"r²SCAN": 0.66, "PBEsol": 0.648, "LAK": 0.676}, "added_resistance_fOhm_m2": {"r²SCAN": 0.205, "PBEsol": 0.182, "LAK": 0.233}, "added_as_percent_of_the_clean": {"r²SCAN": 31, "PBEsol": 28, "LAK": 34}, "agreement": "All 3 methods with a value have it raise the resistance, by 28% to 34%.", "in_r²SCAN": {"guest's_neighbours_within_1.25_times_its_shortest_bonds_A": {"Mo": [2.7, 2.71, 2.71, 2.79, 2.91, 2.91, 2.96, 2.96, 3.08, 3.23, 3.23], "Ti": [2.73, 2.73]}, "widening_over_the_clean_boundary_A": -0.03, "grains'_slide_from_the_start_A": 0.44, "largest_change_in_a_distance_under_3.5_A_from_the_start_A": 0.37, "guest's_Bader_charge_e": 1.09}, "notes_on_the_results": {"doubts": ["From its start at the searched site the grains slid by 0.4 Å, and neighbours' distances changed by up to 0.4 Å. So the boundary has changed its form, and the added resistance includes that.", "In r²SCAN and PBEsol and LAK this cell or the clean one lacks the second, refined self-consistent run, so their difference is less sure.", "In the transmission's longer slab r²SCAN leaves a force of 0.12 eV/Å on a relaxed atom."]}}], "the_boundary": {"about": "In r²SCAN, for the clean boundary in the periodic bicrystal. A bond joins atoms within 3.8 Å. An atom is disturbed if its neighbours lie, as a root mean square, over a tenth of the shortest bond from their places in either grain.", "lattice_constants_A": [3.151, 3.151, 3.151], "energy_J_m2": 0.627, "excess_volume_A3_per_A2": 0.07, "repeat's_area_A2": 12.2, "the_boundary's_plane_is": "a mirror", "disturbed_atoms_per_nm2": 24.7, "net_bonds_missing_per_nm2": 8.2, "shortest_distances_A": {"bicrystal": {"Mo–Mo": 2.69}, "bulk": {"Mo–Mo": 2.73}}}, "structure_at_8.22_guests_per_nm2": {"guest's_place_among_the_atoms_between_counted_from_0": 7, "repeat_in_the_plane_A": [[4.4559, 0.0, 0.0], [0.0, 2.7287, 0.0]], "lower_crystal": {"fills_the_heights_below_A": 3.252, "vectors_A": [[0.0, 2.7287, 0.0], [-4.4559, 0.0, 0.0], [2.2279, -0.9096, 1.2863]], "atoms_A": [["Mo", -0.006, 1.361, 6.468]]}, "atoms_between_A": [["Mo", 4.45, 0.466, 3.891], ["Mo", 2.222, 2.274, 5.183], ["Mo", 4.45, 1.375, 6.463], ["Mo", 2.222, 0.463, 7.763], ["Mo", 4.45, 2.272, 9.02], ["Mo", 2.222, 1.33, 10.309], ["Mo", 4.45, 0.521, 11.608], ["Ti", 2.222, 1.936, 12.941], ["Mo", 4.45, 2.73, 14.262], ["Mo", 2.222, 0.884, 15.524], ["Mo", 4.45, 1.842, 16.82], ["Mo", 2.222, 0.016, 18.082], ["Mo", 4.45, 0.928, 19.376], ["Mo", 2.222, 1.833, 20.661], ["Mo", 4.45, 0.023, 21.95]], "upper_crystal": {"fills_the_heights_above_A": 22.587, "vectors_A": [[0.0, -2.7287, 0.0], [4.4559, 0.0, 0.0], [-2.2279, 0.9096, 1.2863]], "atoms_A": [["Mo", -0.006, 0.923, 19.372]]}}, "notes_on_the_results": {"doubts": ["In r²SCAN the guest hardly binds to this boundary, if at all, so it wouldn't gather there. Its site lies 0.0 Å from the plane."]}, "run_times": ["r²SCAN relaxation between two leads, in our DFT code, 2 runs (25 atoms): 26 to 137 s each on 16 vCPUs (AMD EPYC, Intel Xeon).", "r²SCAN relaxation of a bicrystal and its third vector, in our DFT code (120 atoms): 225 s on 32 vCPUs (AMD EPYC 9755).", "r²SCAN relaxation of a bicrystal and its third vector, in our DFT code (120 atoms): 13 s on one H200.", "r²SCAN relaxation between two leads, in our DFT code, 2 runs (75 to 150 atoms): 212 to 219 s each on 32 vCPUs (AMD EPYC, Intel Xeon).", "r²SCAN transmission in our DFT code (234 atoms): 388 s on one H100.", "PBEsol transmission in our DFT code (234 atoms): 323 s on one H100.", "LAK transmission in our DFT code (234 atoms): 611 s on one H100.", "r²SCAN transmission in our DFT code, 2 runs (39 atoms): 215 to 1,353 s each on 16 vCPUs (AMD EPYC, Intel Xeon 6975P-C).", "PBEsol transmission in our DFT code, 2 runs (39 atoms): 170 to 1,154 s each on 16 vCPUs (AMD EPYC, Intel Xeon Platinum 8488C).", "LAK transmission in our DFT code, 2 runs (39 atoms): 343 to 1,417 s each on 16 vCPUs (AMD EPYC, Intel Xeon 6975P-C).", "r²SCAN relaxation of a bicrystal and its third vector, in our DFT code, 4 runs (20 to 60 atoms): 15 to 97 s each on 16 vCPUs (AMD EPYC).", "r²SCAN transmission in our DFT code (117 atoms): 1,895 s on 32 vCPUs (AMD EPYC).", "PBEsol transmission in our DFT code (117 atoms): 5,267 s on 32 vCPUs (Intel Xeon).", "LAK transmission in our DFT code (117 atoms): 5,477 s on 32 vCPUs (Intel Xeon)."]}